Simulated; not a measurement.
{"material": "rutile TiO₂, as a (100) film at +0.5% biaxial strain", "wanted": "its permittivity, soft modes and gap, as a capacitor's dielectric", "series": ["rutile TiO₂, as a (hkl) film at +0.5% biaxial strain: the film's plane changes", "rutile TiO₂, as a (100) film under biaxial strain: the strain changes"], "method": "Plane-wave PAW DFT in VASP 6.6.1 (a patched build, r10), at 0 K and without spin, in a neutral periodic cell, Ti₈O₁₆. It has a cutoff of 600 eV, mostly the GW potentials, a correction for Pulay stress, and 16 k-points, moved a quarter of a step off Γ. The learned potential PET-MAD searched for distortions from 33 shaken starts, and PBEsol relaxed its lowest minimum. Each functional relaxed the atoms and the lattice itself, and went on downhill wherever a vibration at Γ was unstable, alone or with a strain, whose stiffness was taken from the learned potential. So only distortions with this cell's period were tried. The film is a bulk cell with no surfaces, which can stretch and shear out of its plane. Its strain is counted from the stress-free cell's lattice in the same functional, made tetragonal at its own volume, and is positive in tension. Force constants are by central differences: along all 69 directions in PBEsol, and along the soft and polar ones (15 in r²SCAN+rVV10 and 15 in the LDA) in the others, with PBEsol's between the rest. Optical permittivities and Born charges are by perturbation theory, which VASP doesn't have for meta-GGAs. So each permittivity that is labelled r²SCAN+rVV10 has that functional's structure and forces, but PBEsol's optical part and Born charges on that structure. For fields of 1 MV/cm, the atoms are relaxed at fixed strain under the field's forces on their zero-field Born charges, with the symmetry that the field leaves. Gaps are on a finer mesh through Γ. A hybrid's is for the r²SCAN+rVV10 structure, as PBEsol's gap there plus the hybrid's change from it on a coarse mesh. The dielectric-dependent hybrid is PBE0 with its share of exact exchange set to 1 over PBEsol's mean optical permittivity there.", "definitions": "Permittivities are relative and at fixed strain, for one domain with classical ions at 0 K, and have no part from moving walls, hopping defects or carriers. a, b and c are the conventional axes of the ideal rutile structure, as this cell deforms them. Where it shears them, values along a, b and c are along the three perpendicular directions that lie nearest to them. A mean is a third of the trace. A numerical range is for every force constant being 0.1 eV/Å² stiffer or softer, and a permittivity is given as over a value where a direction that carries a dipole is too flat to resolve. The permittivity between two fields is the change in electric displacement over the change in field, each applied to the relaxed cell. An axis's soft mode is the lowest transverse vibration that gives at least a tenth of the ions' permittivity along it, or else the one that gives most. Where several give about a tenth, a slight change in the forces can change which that is. Even with no strain, a film's plane can split equal vibrations, and so their share. A negative frequency is an imaginary one. A polar distortion is one that allows a polarisation which the ions on their ideal sites wouldn't, and may be only a dopant's off-centring. Shifts are from the nearest ideal sites, less the anions' mean shift. Their polarisation has no part from the electrons, and includes that of the atoms that move around a dopant or vacancy, which isn't ferroelectricity. Space groups hold within 0.012 Å, and coordinations are Hoppe's effective ones. A cell's framework is the bonds of the cations on Ti's sites, up to 1.3 times each one's mean length. The cell counts as its phase while it keeps most of the ideal framework's bonds, gains few others, and keeps roughly its shape, so it may be tilted, distorted, or rebuilt around a dopant.", "known_errors": ["Against measurements, where the first method is judged by marks that were set beforehand. In these checks alone, a cell with any polar distortion counts as having a 1/ε of 0, since none of the measured crystals is ferroelectric.", "1/ε of rutile, anatase, SnO₂ and GeO₂ at room temperature, in r²SCAN+rVV10, PBEsol and the LDA: 7 values are off by a mean 27%, 31% and 21%, or with signs −23%, −31% and −19% (mark 20%). That misses.", "1/ε of rutile, titanates and BaZrO₃ under 50 K, in r²SCAN+rVV10, PBEsol and the LDA: 6 values are off by a mean 32%, 49% and 31%, or with signs −27%, −49% and −2.7% (mark 20%). That misses.", "1/ε between undoped oxides or their axes, in r²SCAN+rVV10, PBEsol and the LDA: 20 changes are off by 23%, 24% and 26% of their mean size (mark 50%); the sign is right in 20, 20 and 20 of 20 (mark 80%). That passes. Scored again afterwards, with each polar cell's own permittivity: 20 changes are off by 24%, 26% and 26% of their mean size; the sign is right in 20, 19 and 20 of 20.", "Anatase's soft mode under strain, with no measurement on strained rutile, in r²SCAN+rVV10, PBEsol and the LDA: 3 changes are off by 113%, 121% and 62% of their mean size (mark 50%); the sign is right in 3, 3 and 3 of 3 (mark 100%). That misses.", "SrTiO₃'s permittivity between ±1 MV/cm at room temperature, from a fit that is probably extrapolated, and which of two directions in rutile a field lowers more, in r²SCAN+rVV10, PBEsol and the LDA: 1 value is off by 39%, 54% and 17%, or with signs 39%, 54% and 17% (mark 30%); the sign is right in 1, 1 and 1 of 1 (mark 100%). That misses.", "Undoped oxides' soft modes at room temperature, in r²SCAN+rVV10, PBEsol and the LDA: 11 values are off by a mean 17%, 27% and 15%, or with signs −14%, −27% and −9% (mark 15%). That misses.", "Lattice constants from rutile to RuO₂, IrO₂ and SnO₂, in r²SCAN+rVV10, PBEsol and the LDA: 6 changes are off by 10%, 17% and 16% of their mean size (mark 20%); the sign is right in 6, 6 and 6 of 6 (mark 100%). That passes.", "Undoped oxides' lattice constants at room temperature, in r²SCAN+rVV10, PBEsol and the LDA: 12 values are off by a mean 0.2%, 0.3% and 1.2%, or with signs −0.2%, −0.3% and −1.2% (mark 0.5%). That passes.", "Undoped oxides' optical permittivity, which for the first method is PBEsol's on its structure, in r²SCAN+rVV10, PBEsol and the LDA: 7 values are off by a mean 15%, 16% and 15%, or with signs 15%, 16% and 15% (mark 10%). That misses.", "Undoped oxides' gaps, mostly optical ones, in HSE06, the dielectric-dependent hybrid, r²SCAN+rVV10, PBEsol and the LDA: 18 values are off by a mean 8%, 6%, 29%, 42% and 40%, or with signs −2.6%, 3.0%, −29%, −42% and −40% (mark 10%); 11 changes are off by 38%, 20%, 38%, 48% and 43% of their mean size (mark 50%); the sign is right in 10, 11, 10, 9 and 10 of 11 (mark 80%). That passes.", "Undoped rutile TiO₂ is much too soft here. Its permittivity in r²SCAN+rVV10 is about 270 along a and 440 along c, against a measured 90 and 167 at room temperature, and 115 and 251 at 4 K (Samara and Peercy). So it probably turns polar too readily with strain or dopants. In PBEsol even the stress-free crystal distorts, by its vibration at (½, ½, ¼), which the real one doesn't.", "A ferroelectric cell's permittivity is that of one frozen domain. So a dopant or strain that makes it more polar can lower it here, and yet raise it at room temperature, by bringing the Curie point nearer. No such permittivity has a check against measurements.", "A finer k-mesh moved a soft mode's force constant by up to 0.1 eV/Å² in rutile, anatase and SrTiO₃, which is about 3% of a permittivity of 100, and 30% of one of 1,000. Equivalent axes can differ by as much. Four cases were repeated whole on finer meshes, which moved their gaps by under 1%.", "In the first 63 repeats in Quantum ESPRESSO, with other potentials, PBEsol's 1/ε differed by a median 3%. Soft crystals differed more: KTaO₃'s permittivity was about 330 here and 2,500 there, and BaO's 109 and 75.", "The learned potential slightly favours polar forms. Of the first 135 cells that were searched again from another seed, two ended lower, by 1 and 4 meV per formula unit. "], "doubts": ["Some of these results are doubtful; see the notes after them."], "static_permittivity_normal_to_the_film": {"r²SCAN+rVV10": 302, "PBEsol": 252, "LDA": 207}, "static_permittivity_along_a_b_c": {"r²SCAN+rVV10": [302, 381, 670], "PBEsol": [252, 300, 1210], "LDA": [207, 246, 445]}, "mean_static_permittivity": {"r²SCAN+rVV10": 451, "PBEsol": 590, "LDA": 299}, "optical_permittivity_along_a_b_c": {"PBEsol on the r²SCAN+rVV10 structure": [7.4, 7.49, 8.88], "PBEsol": [7.24, 7.32, 8.79], "LDA": [7.44, 7.52, 8.89]}, "normal to the film": {"static_permittivity's_numerical_range": {"r²SCAN+rVV10": [280, 329], "PBEsol": [235, 272], "LDA": [196, 219]}, "permittivity_between_fields_of_±1_MV_per_cm": {"r²SCAN+rVV10": 222, "PBEsol": 278, "LDA": 184}, "polarisation_gained_in_each_field_uC_per_cm2": {"r²SCAN+rVV10": [19.58, 19.58], "PBEsol": [24.53, 24.53], "LDA": [16.25, 16.25]}, "energy_stored_in_each_field_J_per_cm3": {"r²SCAN+rVV10": [8.34, 8.34], "PBEsol": [10.33, 10.33], "LDA": [7.77, 7.77]}}, "soft_mode_along_a_b_c_per_cm": {"r²SCAN+rVV10": [105, 94, 85], "PBEsol": [114, 84, 62], "LDA": [126, 117, 107]}, "its_share_of_the_ions'_permittivity": {"r²SCAN+rVV10": [0.99, 0.99, 1.0], "PBEsol": [0.82, 0.16, 0.98], "LDA": [0.98, 0.98, 1.0]}, "the_cell's_lowest_and_highest_optical_vibration_per_cm": {"PBEsol": [8, 792]}, "gap_eV": {"r²SCAN+rVV10": 2.2, "PBEsol": 1.87, "LDA": 1.84, "HSE06": 3.4, "dielectric-dependent hybrid": 2.99}, "dielectric-dependent_hybrid's_share_of_exact_exchange": 0.126, "space_group": {"r²SCAN+rVV10": "Pnnm", "PBEsol": "C2, barely polar", "LDA": "Pnnm"}, "a_b_c_A": {"r²SCAN+rVV10": [4.555, 4.607, 2.965], "PBEsol": [4.566, 4.616, 2.954], "LDA": [4.521, 4.574, 2.934]}, "angles_deg": {"r²SCAN+rVV10": [90.0, 90.0, 90.0], "PBEsol": [90.0, 90.0, 90.0], "LDA": [90.0, 90.0, 90.0]}, "volume_per_formula_unit_A3": {"r²SCAN+rVV10": 31.11, "PBEsol": 31.13, "LDA": 30.34}, "mean_polar_shift_of_Ti_along_a_b_c_A": {"r²SCAN+rVV10": [0.0, 0.0, 0.0], "PBEsol": [0.0, 0.0, 0.001], "LDA": [0.0, 0.0, 0.0]}, "polarisation_of_the_ions'_shifts_by_formal_charges_uC_per_cm2": {"r²SCAN+rVV10": 0.0, "PBEsol": 0.2, "LDA": 0.0}, "saddles_that_it_left": {"PBEsol": ["Pnn2, with a vibration of 26i per cm, for a gain of 0.20 meV per formula unit"]}, "as_a_film": {"normal_along_a_b_c": [1.0, 0.0, 0.0], "mean_stress_in_the_plane_GPa": {"r²SCAN+rVV10": 1.7, "PBEsol": 1.6, "LDA": 1.6}, "energy_over_the_stress-free_cell_meV_per_formula_unit": {"r²SCAN+rVV10": 1.8, "PBEsol": 1.6, "LDA": 1.6}}, "what_explains_them_in_r²SCAN+rVV10": {"by_element": {"Ti": {"mean_bond_A": 1.957, "shortest_bond_A": 1.95, "coordination": 6.0, "largest_shift_A": 0.0, "mean_PBEsol_born_charge_along_a_b_c_e": [6.26, 6.36, 7.66]}, "O": {"largest_shift_A": 0.02, "mean_PBEsol_born_charge_along_a_b_c_e": [-3.13, -3.18, -3.83]}}, "framework's_bonds": {"ideal": 48, "lost": 0, "new": 0}, "valence_edge": {"over_the_mean_potential_at_the_oxygen_cores_eV": 122.78, "elements'_shares": {"O": 0.97}}, "conduction_edge": {"over_the_mean_potential_at_the_oxygen_cores_eV": 124.99, "elements'_shares": {"Ti": 0.96}}}, "changes": {"from": "rutile TiO₂, as a (100) film at 0% biaxial strain", "1000 over the static permittivity normal to the film": {"r²SCAN+rVV10": -0.4, "PBEsol": 0.6, "LDA": -0.3, "methods_agree_on_the_sign": "no"}, "1000 over the mean static permittivity": {"r²SCAN+rVV10": -0.9, "PBEsol": -0.3, "LDA": -0.8, "methods_agree_on_the_sign": "too close to tell"}, "the permittivity between fields of ±1 MV/cm normal to the film": {"r²SCAN+rVV10": 11.0, "PBEsol": 14.0, "LDA": 8.0, "methods_agree_on_the_sign": "yes"}, "the gap, in eV": {"r²SCAN+rVV10": -0.01, "PBEsol": 0.0, "LDA": 0.0, "HSE06": 0.0, "dielectric-dependent hybrid": -0.01, "methods_agree_on_the_sign": "too close to tell"}}, "a_further_search": "A search three times as long as the first, from another seed, ended no more than 0.5 meV per formula unit lower in PBEsol.", "r²SCAN+rVV10_structure": {"cell_A": [[4.555, 4.607, 0.0], [4.555, -4.607, 0.0], [-4.555, 0.0, -5.931]], "fractional_positions": {"Ti": "0.3750 0.8750 0.7500; 0.1250 0.6250 0.2500; 0.8750 0.3750 0.7500; 0.2500 0.2500 0.5000; 0.6250 0.1250 0.2500; 0.0000 0.0000 0.0000; 0.7500 0.7500 0.5000; 0.5000 0.5000 0.0000", "O": "0.3724 0.1795 0.7500; 0.3776 0.5705 0.7500; 0.0545 0.7474 0.5000; 0.4455 0.7526 0.5000; 0.1276 0.3205 0.2500; 0.1224 0.9295 0.2500; 0.1955 0.5026 0.0000; 0.8776 0.0705 0.7500; 0.8724 0.6795 0.7500; 0.5545 0.2474 0.5000; 0.9455 0.2526 0.5000; 0.6224 0.4295 0.2500; 0.3045 0.9974 0.0000; 0.6955 0.0026 0.0000; 0.6276 0.8205 0.2500; 0.8045 0.4974 0.0000"}}, "notes_on_the_results": {"doubts": ["In PBEsol a vibration is so flat that the space group, and the directions of any tilts or polarisation, aren't settled."]}, "run_times": ["a search with the learned potential PET-MAD, 3 runs (24 atoms): 55 to 130 s each on 16 vCPUs (AMD EPYC, Intel Xeon).", "PBEsol relaxation in VASP, 8 runs (24 atoms): 205 to 600 s each on 16 vCPUs (AMD EPYC, Intel Xeon).", "PBEsol forces on displaced atoms in VASP, 17 runs (24 atoms): 512 to 1,109 s each on 16 vCPUs (AMD EPYC, Intel Xeon).", "r²SCAN+rVV10 relaxation in VASP, 3 runs (24 atoms): 1,166 to 1,492 s each on 16 vCPUs (AMD EPYC).", "PBEsol permittivity and Born charges by perturbation theory in VASP, 3 runs (24 atoms): 1,141 to 1,226 s each on 16 vCPUs (AMD EPYC).", "r²SCAN+rVV10 forces on displaced atoms in VASP, 5 runs (24 atoms): 676 to 926 s each on 16 vCPUs (AMD EPYC, Intel Xeon).", "r²SCAN+rVV10 relaxation under constant forces in VASP (24 atoms): 1,472 s on 16 vCPUs (Intel Xeon).", "r²SCAN+rVV10 levels on a fine mesh in VASP (24 atoms): 458 s on 16 vCPUs (AMD EPYC).", "PBEsol relaxation under constant forces in VASP (24 atoms): 1,022 s on 16 vCPUs (AMD EPYC).", "PBEsol levels on a fine mesh in VASP, 3 runs (24 atoms): 253 to 341 s each on 16 vCPUs (AMD EPYC).", "LDA relaxation in VASP, 2 runs (24 atoms): 459 to 877 s each on 16 vCPUs (AMD EPYC).", "LDA forces on displaced atoms in VASP, 2 runs (24 atoms): 286 to 909 s each on 16 vCPUs (AMD EPYC, Intel Xeon).", "LDA permittivity and Born charges by perturbation theory in VASP (24 atoms): 1,166 s on 16 vCPUs (AMD EPYC).", "LDA relaxation under constant forces in VASP (24 atoms): 358 s on 16 vCPUs (AMD EPYC).", "LDA levels on a fine mesh in VASP (24 atoms): 207 s on 16 vCPUs (AMD EPYC).", "HSE06 single point in VASP, 2 runs (24 atoms): 659 to 667 s each on 32 vCPUs (AMD EPYC).", "dielectric-dependent hybrid single point in VASP (24 atoms): 603 s on 32 vCPUs (AMD EPYC)."]}